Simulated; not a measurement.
{"formula": "Tl5Po2Cl", "space_group": "I4/mcm", "property": "orbital make-up of the electronic states", "method": {"name": "r²SCAN+rVV10, with Löwdin's projections of the states", "program": "our DFT code", "known_error": "In our tests on 61 crystals, our DFT code and VASP agreed within 0.05 eV on a centre and 1 point on a share nine times in ten, but another choice of orbitals often changes a share by 10 to 60% of itself, and typically moves a centre by 0.1 eV, or by 0.3 for an early metal's d and 0.7 for a metal's p."}, "notes": ["Our DFT code projects the states on free atoms' orbitals, made orthogonal by Löwdin's method, and our own script averages over energy, so counts and shares are approximate.", "A shell's centre is the mean energy of the middle 80% of its filled states, over all its element's atoms, and its marks are the means around their 10% and 90% points. Its count includes its share of the bonds, so a formally empty shell has one too.", "Energies are from the valence-band top, and states are counted down to −17 eV. A shell may have gaps between its marks, so its centre is a mean and needn't be a level. Weight in a distant band can pull a mark far out, and the centre too.", "The shares of the highest filled and the lowest empty state are means over any states that are degenerate with them. Those within 0.3 eV can differ, since a flatter band nearby can outweigh that state.", "The rest of the states lies in shells that aren't named, such as most elements' outer s, or in no orbital, as between the atoms.", "These states are calculated without spin–orbit coupling, which would split Po 6p and Tl 6p, and could mix or swap the make-up of the band edges.", "The remaining notes are on the crystal's structure and ground state.", "Nearly all the compounds of Po from which the hull is built are copies of like elements' compounds, so a missing competing phase is likelier than usual.", "Without spin–orbit coupling, the gap in r²SCAN+rVV10 of a compound of Pb, Bi or Po can be far wider than the real one, as it is in PbTe and Bi₂Te₃."], "structure": {"cell": {"a": 9.139, "c": 12.647}, "sites": [["Tl", "4c", 0, 0, 0], ["Tl", "16l", 0.1488, 0.6488, 0.1595], ["Po", "8h", 0.3457, 0.8457, 0], ["Cl", "4a", 0, 0, 0.25]], "relaxed_in": "r²SCAN+rVV10", "starting_structure": "a guess, made by putting other elements into another crystal's structure, with its cell estimated from like compounds, by learned potentials and a fit to DFT's volumes"}, "values": {"filled_shells": {"Tl 6s": {"electrons_per_atom": 1.8, "centre_eV": -5.48, "lower_mark_eV": -7.2, "upper_mark_eV": -1.6}, "Tl 6p": {"electrons_per_atom": 1.1, "centre_eV": null, "lower_mark_eV": null, "upper_mark_eV": -1.1}, "Po 6p": {"electrons_per_atom": 4.2, "centre_eV": -2.14, "lower_mark_eV": -5.9, "upper_mark_eV": -0.8}, "Cl 3p": {"electrons_per_atom": 5.5, "centre_eV": -3.3, "lower_mark_eV": -4.4, "upper_mark_eV": -2.4}}, "shares_within_0.3_eV_of_the_valence_band_top_percent": {"Po 6p": 52, "Tl 6s": 31, "Tl 6p": 14, "Cl 3p": 1, "the rest": 1}, "shares_within_0.3_eV_of_the_conduction_band_bottom_percent": {"Tl 6p": 85, "Po 6p": 4, "Cl 3p": 2, "Tl 6s": 1, "the rest": 8}, "shares_of_the_highest_filled_state_percent": {"Po 6p": 56, "Tl 6s": 37, "Tl 6p": 6, "the rest": 1}, "shares_of_the_lowest_empty_state_percent": {"Tl 6p": 88, "Po 6p": 6, "Tl 6s": 2, "the rest": 4}}, "ground_state": {"method": "r²SCAN+rVV10", "program": "our DFT code", "energy_above_hull_meV_per_atom": 0, "magnetic_order": "none"}, "notes_on_the_results": {"notes": ["Part of Tl 6p lies far down, among the s bands, which pull its lower mark down to −11.8 eV, and can pull its centre too, which comes out at −3.99 eV, so neither is given as a value."]}, "run_times": {"this_property": ["Our DFT code, r²SCAN+rVV10 single point with density of states (16 atoms, 6×6×6 k-mesh, 9×9×9 k-mesh for the density of states): 41 s on 16 vCPUs (AMD EPYC)."]}}